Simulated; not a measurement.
{"formula": "BaMn2Sb2", "space_group": "I4/mmm", "property": "relaxed structure and ground state", "method": {"name": "PBE+U (U = 3.9 eV on Mn)", "program": "dft", "in_general": "The crystal is relaxed with density functional theory in a plane-wave PAW code, using PBE+U, with spin. That is PBE, a GGA functional, with Dudarev's U of 2.4 eV on V, 2.8 eV on Cr, 3.9 eV on Mn, 3.5 eV on Fe, 3.32 eV on Co, 6.2 eV on Ni, 4.38 eV on Mo and 6.2 eV on W. DFT starts from a learned potential's guess (PET-MAD or PET-OMat) where that lies near the starting structure, and from the starting structure too where the guess goes far. A few collinear magnetic orders are tried wherever a moment survives, and the relaxation keeps the starting symmetry unless such an order, or an order of the orbitals, lowers it. All this is at 0 K, for perfectly ordered crystals, without zero-point energy, spin–orbit coupling or long-range dispersion forces. Each U acts on the metal's d orbitals, made orthogonal to its neighbours' orbitals. The values are those that Wang et al. use (2021, Sci. Rep. 11, 15496), but we refitted V's, Cr's and Fe's to measured enthalpies, since theirs act on other orbitals and are too strong on these. With a U the d electrons can settle in several states. So where a magnetic ion's electrons have a choice of orbitals, or a magnet has little or no gap, the DFT code searches for the lowest state within the cell. Where its orbitals have less symmetry than the crystal, the atoms are free to follow.", "caveats": ["The U was chosen for oxides and halides, and favours moments. In our tests of r²SCAN+U the alloy FeAl, which has no magnetic order, got 2.7 μB on Fe."]}, "notes": ["The U was chosen for oxides and halides, and favours moments. In our tests of r²SCAN+U the alloy FeAl, which has no magnetic order, got 2.7 μB on Fe."], "caution": "Some of these results are doubtful; see the notes after them.", "structure": {"cell": {"a": 4.513, "c": 14.67}, "sites": [["Ba", "2a", 0, 0, 0], ["Mn", "4d", 0, 0.5, 0.25], ["Sb", "4e", 0, 0, 0.3683]], "relaxed_in": "PBE+U (U = 3.9 eV on Mn)", "starting_structure": "a calculated one from the Materials Project", "before_relaxation": {"space_group": "I4/mmm", "cell": {"a": 4.53, "c": 12.944}, "sites": [["Ba", "2a", 0, 0, 0], ["Mn", "4d", 0, 0.5, 0.25], ["Sb", "4e", 0, 0, 0.3638]]}}, "values": {"volume_Å3_per_atom": 29.88, "density_g_per_cm3": 5.45, "band_gap_eV": 0.44, "least_direct_gap_eV": 0.59, "magnetic_order": "antiferromagnetic", "net_spin_moment_μB_per_formula_unit": 0.0, "largest_atomic_spin_moment_μB": 4.49}, "notes_on_the_results": {"notes": ["Relaxed BaMn₂Sb₂: space group I4/mmm, 5 atoms in the primitive cell, 29.88 Å³ per atom, 5.45 g/cm³", "Neighbours: Ba has 8 Sb at 3.73 Å [cube]. Mn has 4 Sb at 2.85 Å and 4 Mn at 3.19 Å. Sb has 4 Mn at 2.85 Å and 4 Ba at 3.73 Å. The shortest Sb–Sb distance is 3.86 Å.", "Formation energy: not given, since in PBE+U it is measured from an energy of Mn fitted to oxides and halides, which may not hold here. In our tests in r²SCAN+U such fitted energies put FeS₂, MoS₂, VN, WC and NiAl 0.3 to 0.6 eV per atom above their measured enthalpies.", "Energy above competing phases: not given, for the same reason.", "Magnetism: antiferromagnetic, with no net moment. Spins are opposed in all of the Mn–Mn pairs at 3.19 Å and in none at 4.51 Å. The spins form alternating (101) layers, 2.2 Å apart. The moments within atomic spheres, whose radii are about 0.4 of each atom's shortest bond and so grow with it, are Mn ±4.49 μB.", "This is the lowest state found from 12 collinear starts. On the structure relaxed from parallel spins, rougher runs with fewer k-points give the states these energies in meV per Mn, by the share of Mn–Mn pairs that are opposed: this order (all at 3.23 Å and all at 7.27 Å), −144; all at 3.23 Å and none at 7.27 Å, −140; half at 3.23 Å and all at 7.27 Å, −98; half at 3.23 Å and none at 7.27 Å, −94; parallel, 0. With each relaxed and with the full k-points, this state lies 154 meV per Mn below parallel spins. The list leaves out further states, from −87 up. In the list, the states at −94 and 0 are metals.", "Occupations of the d shells' natural orbitals, out of 1 for each spin, with U = 3.9 eV on Mn: Mn, majority 0.99 × 5 and minority 0.08 × 3, 0.06, 0.05.", "These electrons may settle in several states, and this is the lowest that a search found in this cell.", "Band gap (PBE+U): 0.44 eV, indirect, from Γ to a point near k = (0, 0, 0.85). The least direct gap is 0.59 eV, at Γ. Here k is in the reciprocal axes of the conventional cell."], "on_the_method": {"caveats": ["Formation energy: not given, since in PBE+U it is measured from an energy of Mn fitted to oxides and halides, which may not hold here. In our tests in r²SCAN+U such fitted energies put FeS₂, MoS₂, VN, WC and NiAl 0.3 to 0.6 eV per atom above their measured enthalpies."]}}, "run_times": {"this_calculation": ["PBE+U single point, 21 runs (spin-polarised): from 4 s (5 atoms, 75 k-points) to 25 s (10 atoms, 128 k-points, light settings) on 4 vCPUs, summing to 3.8 min.", "PBE+U search for the lowest filling of the orbitals, 2 runs (5 atoms, spin-polarised, light settings): 5 s (25 k-points) and 6 s (32 k-points) on 4 vCPUs.", "PBE+U relaxation, 3 runs (5 atoms, spin-polarised): from 9 s (243 k-points, 3 steps) to 16 s (256 k-points, 7 steps) on 4 vCPUs (AMD EPYC), summing to 40 s.", "PBE+U single point with band energies, 3 runs (5 atoms, 243 k-points, spin-polarised): from 12 s (bands at 11 k-points) to 35 s (bands at 88 k-points) on 4 vCPUs (Intel Xeon), summing to 60 s.", "Together these used 23 vCPU-minutes."]}}